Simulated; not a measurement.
{"formula": "CuGaSnSe4", "space_group": "I-4", "property": "electronic permittivity and Born charges", "method": {"name": "HSE06 perturbation theory, with the ions held, on the structure from r²SCAN+rVV10", "program": "dft", "known_error": "In our tests of HSE06 on 19 crystals without moments, the electronic permittivity was typically 2% from the measured one, and at worst 35% too low."}, "notes": ["The indices and the reflectance, at normal incidence, hold well below the gap and above the vibrations, and the polarisability is by Clausius and Mossotti's relation. A single permittivity is a mean over directions, and the single index and the reflectance follow from the mean electronic permittivity. The principal indices are listed lowest first, and the birefringence is their spread.", "Tensors have x along a and y in the plane of a and b, and a Born tensor is that of the atom at its site's listed position, with a row for each direction of the field.", "The structure's stability wasn't tested in HSE06.", "The values leave out spin–orbit coupling.", "The remaining notes are on the crystal's structure and ground state.", "r²SCAN+rVV10 puts Cu's and Ag's filled d levels too high, so such a compound's gap is typically 0.6 to 1.1 eV too narrow, and can close."], "caution": "Some of these results are doubtful; see the notes after them.", "values": {"electronic_permittivity": 7.88, "refractive_index": 2.81, "principal_refractive_indices": [2.791, 2.791, 2.836], "birefringence": 0.045, "reflectance_below_the_gap": 0.225, "electronic_polarisability_Å3_per_formula_unit": 28.6, "electronic_permittivity_tensor": [[7.79, 0, 0], [0, 7.79, 0], [0, 0, 8.04]], "born_charges_e": [{"site": "Cu", "mean": 0.8, "tensor": [[0.88, -0.08, 0], [0.08, 0.88, 0], [0, 0, 0.66]]}, {"site": "Ga", "mean": 2.68, "tensor": [[2.63, -0.92, 0], [0.92, 2.63, 0], [0, 0, 2.76]]}, {"site": "Sn", "mean": 3.06, "tensor": [[2.8, 0.3, 0], [-0.3, 2.8, 0], [0, 0, 3.58]]}, {"site": "Se", "mean": -1.64, "tensor": [[-1.27, -0.04, 0.02], [-0.39, -1.88, -0.7], [0.02, -0.62, -1.75]]}]}, "structure": {"cell": {"a": 5.562, "c": 11.108}, "sites": [["Cu", "2a", 0, 0, 0], ["Ga", "2b", 0, 0, 0.5], ["Sn", "2c", 0, 0.5, 0.25], ["Se", "8g", 0.2249, 0.2737, 0.8746]], "relaxed_in": "r²SCAN+rVV10", "starting_structure": "a calculated one from the Materials Project"}, "ground_state": {"method": "r²SCAN+rVV10", "program": "dft", "energy_above_hull_meV_per_atom": 12, "magnetic_order": "none"}, "notes_on_the_results": {"notes": ["Those differ slightly, which adds to the error of any difference between the runs, and can by itself fail a check.", "The field's first k-mesh was too coarse, so HSE06's response is from a finer one.", "Where the gap without exact exchange is narrow or closed, as it is here, HSE06's electronic permittivity can be far off."]}, "run_times": {"this_property": ["HSE06 single point (7 atoms, 4×4×4 k-mesh): 42 s on 16 vCPUs (Intel Xeon).", "HSE06 DFPT permittivity and Born charges with their ground state (7 atoms, 4×4×4 k-mesh): 11 min on 16 vCPUs (Intel Xeon).", "r²SCAN DFPT permittivity and Born charges with their ground state (7 atoms, 4×4×4 k-mesh): 5.3 min on 4 vCPUs (Intel Xeon).", "r²SCAN DFPT permittivity and Born charges with their ground state (7 atoms, 245 k-points, 980-point k-mesh for the density and further k-points of its own for the field's response): 62 s on 16 vCPUs (AMD EPYC).", "HSE06 DFPT permittivity and Born charges with their ground state (7 atoms, 245 k-points, further k-points of its own for the field's response): 3.7 min on 32 vCPUs (Intel Xeon).", "Together these used 5.7 vCPU-hours."]}}